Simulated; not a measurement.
{"formula": "C8H9NO3", "space_group": "P-1", "property": "electric field gradients and quadrupole couplings", "method": {"name": "r²SCAN+rVV10", "program": "dft", "known_error": "In our tests on 74 crystals, 83 quadrupole couplings of various elements lay typically 10% from the measured ones, and within 25% four times in five, though small ones can be far off."}, "notes": ["The gradients are for atoms at rest. Vzz is the tensor's principal value of largest size. A coupling is the size of eQVzz/h, for the isotope's tabulated quadrupole moment Q (Stone, IAEA, INDC(NDS)-0833, 2021). A site's number counts its element's sites in the structure's order.", "Our tests had no ²H, and no ¹⁴N in a molecule. Where water or a CH₃, NH₃ or NH₄ group turns, a measured coupling is an average, and can be far smaller.", "The remaining notes are on the crystal's structure and ground state.", "In a crystal of molecules, the gap in r²SCAN+rVV10 was typically 35 to 45% narrower than by G₀W₀ in our tests."], "values": {"sites": {"C1": {"Vzz_1e21_V_per_m2": -4.16, "asymmetry": 0.3}, "C2": {"Vzz_1e21_V_per_m2": 1.8, "asymmetry": 0.29}, "C3": {"Vzz_1e21_V_per_m2": 3.35, "asymmetry": 0.15}, "C4": {"Vzz_1e21_V_per_m2": 1.14, "asymmetry": 0.6}, "C5": {"Vzz_1e21_V_per_m2": -2.02, "asymmetry": 0.4}, "C6": {"Vzz_1e21_V_per_m2": -3.39, "asymmetry": 0.23}, "C7": {"Vzz_1e21_V_per_m2": 3.58, "asymmetry": 0.69}, "C8": {"Vzz_1e21_V_per_m2": 0.89, "asymmetry": 0.45}, "H1": {"Vzz_1e21_V_per_m2": 2.67, "asymmetry": 0.03, "isotope": "2H", "quadrupole_coupling_size_MHz": 0.184, "highest_NQR_line_MHz": 0.14}, "H2": {"Vzz_1e21_V_per_m2": 2.88, "asymmetry": 0.04, "isotope": "2H", "quadrupole_coupling_size_MHz": 0.199, "highest_NQR_line_MHz": 0.152}, "H3": {"Vzz_1e21_V_per_m2": 2.77, "asymmetry": 0.03, "isotope": "2H", "quadrupole_coupling_size_MHz": 0.191, "highest_NQR_line_MHz": 0.145}, "H4": {"Vzz_1e21_V_per_m2": 2.81, "asymmetry": 0.08, "isotope": "2H", "quadrupole_coupling_size_MHz": 0.194, "highest_NQR_line_MHz": 0.15}, "H5": {"Vzz_1e21_V_per_m2": 2.76, "asymmetry": 0.06, "isotope": "2H", "quadrupole_coupling_size_MHz": 0.191, "highest_NQR_line_MHz": 0.146}, "H6": {"Vzz_1e21_V_per_m2": 2.8, "asymmetry": 0.04, "isotope": "2H", "quadrupole_coupling_size_MHz": 0.193, "highest_NQR_line_MHz": 0.147}, "H7": {"Vzz_1e21_V_per_m2": 2.84, "asymmetry": 0.05, "isotope": "2H", "quadrupole_coupling_size_MHz": 0.197, "highest_NQR_line_MHz": 0.15}, "H8": {"Vzz_1e21_V_per_m2": 3.18, "asymmetry": 0.2, "isotope": "2H", "quadrupole_coupling_size_MHz": 0.22, "highest_NQR_line_MHz": 0.176}, "H9": {"Vzz_1e21_V_per_m2": 2.75, "asymmetry": 0.04, "isotope": "2H", "quadrupole_coupling_size_MHz": 0.19, "highest_NQR_line_MHz": 0.144}, "O1": {"Vzz_1e21_V_per_m2": 14.4, "asymmetry": 0.1, "isotope": "17O", "quadrupole_coupling_size_MHz": 8.92, "highest_NQR_line_MHz": 2.67}, "O2": {"Vzz_1e21_V_per_m2": -15.6, "asymmetry": 0.13, "isotope": "17O", "quadrupole_coupling_size_MHz": 9.67, "highest_NQR_line_MHz": 2.89}, "O3": {"Vzz_1e21_V_per_m2": -13.1, "asymmetry": 0.37, "isotope": "17O", "quadrupole_coupling_size_MHz": 8.14, "highest_NQR_line_MHz": 2.38}, "N": {"Vzz_1e21_V_per_m2": -7.15, "asymmetry": 0.42, "Vzz_axis": "at 87° to the line to its nearest atom, an H", "isotope": "14N", "quadrupole_coupling_size_MHz": 3.53, "highest_NQR_line_MHz": 3.02}}}, "structure": {"cell": {"a": 6.997, "b": 7.274, "c": 7.712, "alpha": 98.72, "beta": 97.81, "gamma": 109.29}, "sites": [["C", "2i", 0.0125, 0.2206, 0.2695], ["C", "2i", 0.0377, 0.7174, 0.8813], ["C", "2i", 0.0809, 0.2836, 0.9842], ["C", "2i", 0.0894, 0.7813, 0.575], ["C", "2i", 0.246, 0.222, 1.0052], ["C", "2i", 0.2912, 0.1449, 0.1611], ["C", "2i", 0.4128, 0.3367, 0.7612], ["C", "2i", 0.437, 0.6953, 0.3507], ["H", "2i", 0.0171, 0.3266, 0.5418], ["H", "2i", 0.042, 0.3328, 0.8634], ["H", "2i", 0.1343, 0.9276, 0.5396], ["H", "2i", 0.1685, 0.669, 0.8946], ["H", "2i", 0.2261, 0.7435, 0.6073], ["H", "2i", 0.3831, 0.5697, 0.415], ["H", "2i", 0.3075, 0.7174, 0.2725], ["H", "2i", 0.4582, 0.1277, 0.8964], ["H", "2i", 0.4849, 0.1706, 0.5441], ["O", "2i", 0.1725, 0.1534, 0.2883], ["O", "2i", 0.3277, 0.4574, 0.7416], ["O", "2i", 0.4221, 0.0703, 0.1886], ["N", "2i", 0.3757, 0.2188, 0.8843]], "relaxed_in": "r²SCAN+rVV10", "starting_structure": "a measured one from the Crystallography Open Database"}, "ground_state": {"method": "r²SCAN+rVV10", "program": "dft", "energy_above_hull_meV_per_atom": 186, "magnetic_order": "none"}, "notes_on_the_results": {"notes": ["By Löwdin's projections, N's p orbital along the axis of Vzz holds 1.59 electrons, and the two across it 1.24 each on average. These counts move charge from anions to cations, so they compare only between sites with like neighbours, and to about 0.03 electron. In our tests such counts followed large changes of a gradient, but not always those of about 10%.", "The remaining notes are on the crystal's structure and ground state.", "Its volume ends 6% smaller than in the measured structure from which it began. The calculation leaves out thermal and zero-point expansion."]}, "run_times": {"this_property": ["r²SCAN+rVV10 single point with electric field gradients (42 atoms, 120 k-points): 20 s on 16 vCPUs (Intel Xeon).", "r²SCAN+rVV10 single point (42 atoms, 120 k-points): 41 s on 16 vCPUs (Intel Xeon).", "Together these used 16 vCPU-minutes."]}}